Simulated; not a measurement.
{"material": "amorphous Si₀.₈B₀.₂O₁.₉ on GaN", "family": "amorphous insulators on GaN and silicon carbide", "design": {"channel": "GaN", "host": "Si", "guest": "B", "share": 0.2, "nitrogen": 0}, "what": "one periodic stack of amorphous Si₀.₈B₀.₂O₁.₉ and GaN(0001), with two interfaces", "formula": "Ga120B8H18N120O85Si32", "method": "Quenched from the melt with the learned potential PET-MAD, and partly relaxed in r²SCAN with the channel's inner planes held. The barriers use this stack's line-up, HSE06 edges for the channel, and dielectric-dependent PBE0 edges for the vibrating glass. The channel is two mirrored halves, whose backs are capped with hydrogen and face each other across a gap.", "check_against_measurements": {"summary": "Barriers for holes were compared with 18 photoemission values from three groups, mostly of simple oxides on GaN. A change of insulator within one group's values was 0.63 eV off, against 1.03 eV for predicting no change, but among the metal oxides alone it was hardly better than predicting no change. Barriers for electrons failed the same check (1.6 eV off, no better than no change), and oxynitrides, the interface's own dipole and the other properties are unchecked.", "properties": {"barrier for holes": {"bar": "missed, with an error in a change of 0.63 eV, where 0.5 was allowed and predicting no change gives 1.03", "least_change_taken_as_resolved": "0.65 eV"}}, "failed": {"barrier for electrons": "an error in a change of 1.63 eV, against a bar of 0.50 and 1.60 for predicting no change"}}, "known_limit": "Against 12 measured cases on GaN and SiC, ten of this method's conduction edges were within about 0.8 eV, as often high as low. MgO's was about 3 eV too low, and that of an oxide of Al and Ti 1.5 eV too high. So a change in the barrier for electrons between insulators was no better than predicting none.", "caveats": ["By our own rule, a cell is partly crystallised if its cations' strongest Bragg peak is over half a perfect crystal's. Glassy ones have 0.15 to 0.4 of it, and some lie between.", "The hybrid's gaps of these glasses can miss those of real films by about 2 eV either way. Silica's is 9.9 eV against a measured 8.9 (Afanas'ev and Stesmans, 2000), and MgO's barriers on GaN are 2.3 eV for holes and 0.1 for electrons, against a measured 1.2 and 2.8 (Supardan and colleagues, 2019)."], "against_photoemission": "This very pair wasn't compared. In the check's SiO₂ on GaN, the barrier for holes is within 0.1 eV of the median of 2 series of measurements (whose values span 1.2 eV). This design may miss by another amount.", "quench_ps": 13.8, "partly_crystallised": false, "strongest_bragg_peak_of_the_cations": 0.223, "barriers_ev": {"electrons": 5.476, "holes": 1.487}, "r2scan_gap_at_one_k_point_ev": 0.249, "largest_force_left_ev_angstrom": 0.66, "structure_from_learned_potential": {"lattice_angstrom": [[9.567, 5.524, 0.0], [-9.567, 5.524, 0.0], [0.0, 0.0, 46.909]], "sites_fractional": [["Ga", 0.006, 0.506, 0.5953], ["Ga", 0.1648, 0.8338, 0.5985], ["Ga", 0.0048, 0.0064, 0.5994], ["Ga", 0.1695, 0.3384, 0.5931], ["Ga", 0.3382, 0.6726, 0.5976], ["Ga", 0.334, 0.1746, 0.5938], ["Ga", 0.5024, 0.5097, 0.5964], ["Ga", 0.6746, 0.8408, 0.5981], ["Ga", 0.5033, 0.0016, 0.6032], ["Ga", 0.6629, 0.3352, 0.5967], ["Ga", 0.8313, 0.6634, 0.5994], ["Ga", 0.8404, 0.1757, 0.6005], ["N", 0.1703, 0.672, 0.5828], ["N", 0.3364, 0.0044, 0.5868], ["N", 0.1677, 0.17, 0.5822], ["N", 0.3346, 0.506, 0.5829], ["N", 0.5059, 0.841, 0.5855], ["N", 0.5022, 0.341, 0.5829], ["N", 0.673, 0.6736, 0.5839], ["N", 0.8422, 0.0119, 0.5849], ["N", 0.6676, 0.1686, 0.587], ["N", 0.8342, 0.4982, 0.5843], ["N", 0.9971, 0.8345, 0.5861], ["N", 0.0018, 0.338, 0.583], ["Ga", 0.1675, 0.6673, 0.5421], ["Ga", 0.3343, 0.9992, 0.5435], ["Ga", 0.1657, 0.166, 0.5413], ["Ga", 0.334, 0.5017, 0.5418], ["Ga", 0.5012, 0.835, 0.5435], ["Ga", 0.5008, 0.3351, 0.5416], ["Ga", 0.6684, 0.6684, 0.5427], ["Ga", 0.8352, 0.0023, 0.5434], ["Ga", 0.6668, 0.1658, 0.5439], ["Ga", 0.8335, 0.5001, 0.5425], ["Ga", 0.9992, 0.8334, 0.5437], ["Ga", 0.9989, 0.3332, 0.5419], ["N", 0.0, 0.5, 0.5291], ["N", 0.1667, 0.8333, 0.5291], ["N", 0.0, 0.0, 0.5291], ["N", 0.1667, 0.3333, 0.5291], ["N", 0.3333, 0.6667, 0.5291], ["N", 0.3333, 0.1667, 0.5291], ["N", 0.5, 0.5, 0.5291], ["N", 0.6667, 0.8333, 0.5291], ["N", 0.5, 0.0, 0.5291], ["N", 0.6667, 0.3333, 0.5291], ["N", 0.8333, 0.6667, 0.5291], ["N", 0.8333, 0.1667, 0.5291], ["Ga", 0.0, 0.5, 0.4874], ["Ga", 0.1667, 0.8333, 0.4874], ["Ga", 0.0, 0.0, 0.4874], ["Ga", 0.1667, 0.3333, 0.4874], ["Ga", 0.3333, 0.6667, 0.4874], ["Ga", 0.3333, 0.1667, 0.4874], ["Ga", 0.5, 0.5, 0.4874], ["Ga", 0.6667, 0.8333, 0.4874], ["Ga", 0.5, 0.0, 0.4874], ["Ga", 0.6667, 0.3333, 0.4874], ["Ga", 0.8333, 0.6667, 0.4874], ["Ga", 0.8333, 0.1667, 0.4874], ["N", 0.1667, 0.6667, 0.4738], ["N", 0.3333, 1.0, 0.4738], ["N", 0.1667, 0.1667, 0.4738], ["N", 0.3333, 0.5, 0.4738], ["N", 0.5, 0.8333, 0.4738], ["N", 0.5, 0.3333, 0.4738], ["N", 0.6667, 0.6667, 0.4738], ["N", 0.8333, 1.0, 0.4738], ["N", 0.6667, 0.1667, 0.4738], ["N", 0.8333, 0.5, 0.4738], ["N", 0.0, 0.8333, 0.4738], ["N", 1.0, 0.3333, 0.4738], ["Ga", 0.1667, 0.6667, 0.432], ["Ga", 0.3333, 1.0, 0.432], ["Ga", 0.1667, 0.1667, 0.432], ["Ga", 0.3333, 0.5, 0.432], ["Ga", 0.5, 0.8333, 0.432], ["Ga", 0.5, 0.3333, 0.432], ["Ga", 0.6667, 0.6667, 0.432], ["Ga", 0.8333, 1.0, 0.432], ["Ga", 0.6667, 0.1667, 0.432], ["Ga", 0.8333, 0.5, 0.432], ["Ga", 0.0, 0.8333, 0.432], ["Ga", 1.0, 0.3333, 0.432], ["N", 0.0, 0.5, 0.4184], ["N", 0.1667, 0.8333, 0.4184], ["N", 0.0, 0.0, 0.4184], ["N", 0.1667, 0.3333, 0.4184], ["N", 0.3333, 0.6667, 0.4184], ["N", 0.3333, 0.1667, 0.4184], ["N", 0.5, 0.5, 0.4184], ["N", 0.6667, 0.8333, 0.4184], ["N", 0.5, 0.0, 0.4184], ["N", 0.6667, 0.3333, 0.4184], ["N", 0.8333, 0.6667, 0.4184], ["N", 0.8333, 0.1667, 0.4184], ["Ga", 0.0, 0.5, 0.3767], ["Ga", 0.1667, 0.8333, 0.3767], ["Ga", 0.0, 0.0, 0.3767], ["Ga", 0.1667, 0.3333, 0.3767], ["Ga", 0.3333, 0.6667, 0.3767], ["Ga", 0.3333, 0.1667, 0.3767], ["Ga", 0.5, 0.5, 0.3767], ["Ga", 0.6667, 0.8333, 0.3767], ["Ga", 0.5, 0.0, 0.3767], ["Ga", 0.6667, 0.3333, 0.3767], ["Ga", 0.8333, 0.6667, 0.3767], ["Ga", 0.8333, 0.1667, 0.3767], ["N", 0.1667, 0.6667, 0.363], ["N", 0.3333, 1.0, 0.363], ["N", 0.1667, 0.1667, 0.363], ["N", 0.3333, 0.5, 0.363], ["N", 0.5, 0.8333, 0.363], ["N", 0.5, 0.3333, 0.363], ["N", 0.6667, 0.6667, 0.363], ["N", 0.8333, 1.0, 0.363], ["N", 0.6667, 0.1667, 0.363], ["N", 0.8333, 0.5, 0.363], ["N", 0.0, 0.8333, 0.363], ["N", 1.0, 0.3333, 0.363], ["H", 0.3333, 1.0, 0.3413], ["H", 0.1667, 0.1667, 0.3413], ["H", 0.3333, 0.5, 0.3413], ["H", 0.5, 0.8333, 0.3413], ["H", 0.6667, 0.6667, 0.3413], ["H", 0.6667, 0.1667, 0.3413], ["H", 0.8333, 0.5, 0.3413], ["H", 0.0, 0.8333, 0.3413], ["H", 1.0, 0.3333, 0.3413], ["Ga", 0.0005, 0.5009, 0.0005], ["Ga", 0.1673, 0.8321, 0.0039], ["Ga", 0.9992, 0.997, 0.0004], ["Ga", 0.1641, 0.329, 0.0003], ["Ga", 0.3371, 0.6665, 0.0016], ["Ga", 0.3316, 0.1605, 0.0025], ["Ga", 0.4919, 0.4846, 0.9982], ["Ga", 0.6683, 0.8277, 0.9993], ["Ga", 0.5, 0.9991, 0.0003], ["Ga", 0.6671, 0.3317, 0.9984], ["Ga", 0.833, 0.665, 0.0007], ["Ga", 0.8352, 0.164, 0.0021], ["N", 0.1698, 0.6656, 0.0146], ["N", 0.3346, 0.9951, 0.0162], ["N", 0.1631, 0.165, 0.0136], ["N", 0.3305, 0.4959, 0.0126], ["N", 0.504, 0.8326, 0.0128], ["N", 0.4992, 0.3265, 0.014], ["N", 0.6583, 0.6547, 0.0127], ["N", 0.8328, 0.9942, 0.0143], ["N", 0.668, 0.1656, 0.0129], ["N", 0.8337, 0.4988, 0.0133], ["N", 0.0024, 0.835, 0.0146], ["N", 0.0033, 0.3362, 0.0139], ["Ga", 0.167, 0.6661, 0.0561], ["Ga", 0.334, 0.9995, 0.0567], ["Ga", 0.1658, 0.1663, 0.0557], ["Ga", 0.3335, 0.4992, 0.0552], ["Ga", 0.5013, 0.834, 0.0552], ["Ga", 0.5008, 0.3332, 0.0553], ["Ga", 0.665, 0.6646, 0.0548], ["Ga", 0.8331, 0.9988, 0.0557], ["Ga", 0.6666, 0.1672, 0.0551], ["Ga", 0.833, 0.4995, 0.0551], ["Ga", 0.0001, 0.8339, 0.0562], ["Ga", 0.001, 0.3343, 0.0557], ["N", 0.0, 0.5, 0.069], ["N", 0.1667, 0.8333, 0.069], ["N", 0.0, 0.0, 0.069], ["N", 0.1667, 0.3333, 0.069], ["N", 0.3333, 0.6667, 0.069], ["N", 0.3333, 0.1667, 0.069], ["N", 0.5, 0.5, 0.069], ["N", 0.6667, 0.8333, 0.069], ["N", 0.5, 0.0, 0.069], ["N", 0.6667, 0.3333, 0.069], ["N", 0.8333, 0.6667, 0.069], ["N", 0.8333, 0.1667, 0.069], ["Ga", 0.0, 0.5, 0.1107], ["Ga", 0.1667, 0.8333, 0.1107], ["Ga", 0.0, 0.0, 0.1107], ["Ga", 0.1667, 0.3333, 0.1107], ["Ga", 0.3333, 0.6667, 0.1107], ["Ga", 0.3333, 0.1667, 0.1107], ["Ga", 0.5, 0.5, 0.1107], ["Ga", 0.6667, 0.8333, 0.1107], ["Ga", 0.5, 0.0, 0.1107], ["Ga", 0.6667, 0.3333, 0.1107], ["Ga", 0.8333, 0.6667, 0.1107], ["Ga", 0.8333, 0.1667, 0.1107], ["N", 0.1667, 0.6667, 0.1244], ["N", 0.3333, 1.0, 0.1244], ["N", 0.1667, 0.1667, 0.1244], ["N", 0.3333, 0.5, 0.1244], ["N", 0.5, 0.8333, 0.1244], ["N", 0.5, 0.3333, 0.1244], ["N", 0.6667, 0.6667, 0.1244], ["N", 0.8333, 1.0, 0.1244], ["N", 0.6667, 0.1667, 0.1244], ["N", 0.8333, 0.5, 0.1244], ["N", 0.0, 0.8333, 0.1244], ["N", 1.0, 0.3333, 0.1244], ["Ga", 0.1667, 0.6667, 0.1661], ["Ga", 0.3333, 1.0, 0.1661], ["Ga", 0.1667, 0.1667, 0.1661], ["Ga", 0.3333, 0.5, 0.1661], ["Ga", 0.5, 0.8333, 0.1661], ["Ga", 0.5, 0.3333, 0.1661], ["Ga", 0.6667, 0.6667, 0.1661], ["Ga", 0.8333, 1.0, 0.1661], ["Ga", 0.6667, 0.1667, 0.1661], ["Ga", 0.8333, 0.5, 0.1661], ["Ga", 0.0, 0.8333, 0.1661], ["Ga", 1.0, 0.3333, 0.1661], ["N", 0.0, 0.5, 0.1797], ["N", 0.1667, 0.8333, 0.1797], ["N", 0.0, 0.0, 0.1797], ["N", 0.1667, 0.3333, 0.1797], ["N", 0.3333, 0.6667, 0.1797], ["N", 0.3333, 0.1667, 0.1797], ["N", 0.5, 0.5, 0.1797], ["N", 0.6667, 0.8333, 0.1797], ["N", 0.5, 0.0, 0.1797], ["N", 0.6667, 0.3333, 0.1797], ["N", 0.8333, 0.6667, 0.1797], ["N", 0.8333, 0.1667, 0.1797], ["Ga", 0.0, 0.5, 0.2215], ["Ga", 0.1667, 0.8333, 0.2215], ["Ga", 0.0, 0.0, 0.2215], ["Ga", 0.1667, 0.3333, 0.2215], ["Ga", 0.3333, 0.6667, 0.2215], ["Ga", 0.3333, 0.1667, 0.2215], ["Ga", 0.5, 0.5, 0.2215], ["Ga", 0.6667, 0.8333, 0.2215], ["Ga", 0.5, 0.0, 0.2215], ["Ga", 0.6667, 0.3333, 0.2215], ["Ga", 0.8333, 0.6667, 0.2215], ["Ga", 0.8333, 0.1667, 0.2215], ["N", 0.1667, 0.6667, 0.2351], ["N", 0.3333, 1.0, 0.2351], ["N", 0.1667, 0.1667, 0.2351], ["N", 0.3333, 0.5, 0.2351], ["N", 0.5, 0.8333, 0.2351], ["N", 0.5, 0.3333, 0.2351], ["N", 0.6667, 0.6667, 0.2351], ["N", 0.8333, 1.0, 0.2351], ["N", 0.6667, 0.1667, 0.2351], ["N", 0.8333, 0.5, 0.2351], ["N", 0.0, 0.8333, 0.2351], ["N", 1.0, 0.3333, 0.2351], ["H", 0.3333, 1.0, 0.2569], ["H", 0.1667, 0.1667, 0.2569], ["H", 0.3333, 0.5, 0.2569], ["H", 0.5, 0.8333, 0.2569], ["H", 0.6667, 0.6667, 0.2569], ["H", 0.6667, 0.1667, 0.2569], ["H", 0.8333, 0.5, 0.2569], ["H", 0.0, 0.8333, 0.2569], ["H", 1.0, 0.3333, 0.2569], ["O", 0.0718, 0.0483, 0.6364], ["O", 0.3458, 0.4679, 0.68], ["O", 0.4341, 0.9786, 0.8283], ["O", 0.9658, 0.9976, 0.9558], ["O", 0.8222, 0.0682, 0.7348], ["Si", 0.7643, 0.8973, 0.8106], ["O", 0.7467, 0.3445, 0.832], ["Si", 0.3606, 0.9493, 0.8591], ["O", 0.2866, 0.4838, 0.7285], ["O", 0.7899, 0.4221, 0.6774], ["O", 0.056, 0.8364, 0.7632], ["O", 0.4991, 0.7834, 0.9128], ["Si", 0.379, 0.1554, 0.9013], ["Si", 0.3579, 0.6556, 0.9245], ["O", 0.5405, 0.2499, 0.91], ["O", 0.3333, 0.5003, 0.9206], ["O", 0.9777, 0.7661, 0.7059], ["Si", 0.4941, 0.06, 0.6742], ["O", 0.7841, 0.2834, 0.9214], ["O", 0.8824, 0.3142, 0.7155], ["O", 0.8428, 0.8072, 0.6725], ["O", 0.7455, 0.7306, 0.8111], ["Si", 0.7068, 0.4767, 0.6583], ["O", 0.3062, 0.0068, 0.9187], ["O", 0.3833, 0.9319, 0.6936], ["O", 0.7686, 0.4051, 0.779], ["O", 0.2166, 0.6651, 0.9166], ["O", 0.2712, 0.0872, 0.9672], ["O", 0.5921, 0.331, 0.6375], ["O", 0.75, 0.651, 0.8672], ["Si", 0.0173, 0.7299, 0.7365], ["Si", 0.0328, 0.3583, 0.6497], ["Si", 0.6726, 0.282, 0.8013], ["O", 0.3898, 0.728, 0.7191], ["B", 0.7887, 0.4477, 0.7517], ["O", 0.1895, 0.7373, 0.797], ["O", 0.1856, 0.7675, 0.7335], ["B", 0.9009, 0.8274, 0.6989], ["O", 0.683, 0.018, 0.9038], ["O", 0.6549, 0.1286, 0.796], ["Si", 0.8236, 0.6559, 0.8972], ["O", 0.9995, 0.5255, 0.8548], ["Si", 0.0471, 0.6904, 0.8594], ["O", 0.1505, 0.2783, 0.9541], ["Si", 0.3111, 0.3577, 0.9366], ["O", 0.9641, 0.3119, 0.8222], ["Si", 0.1804, 0.1958, 0.65], ["O", 0.4629, 0.9313, 0.8816], ["O", 0.8505, 0.2532, 0.871], ["Si", 0.9377, 0.233, 0.7357], ["Si", 0.2048, 0.3692, 0.7014], ["O", 0.341, 0.2427, 0.634], ["Si", 0.8291, 0.8252, 0.9478], ["O", 0.0564, 0.5107, 0.6361], ["Si", 0.3623, 0.153, 0.7869], ["O", 0.8818, 0.1799, 0.9651], ["O", 0.1419, 0.7853, 0.6359], ["Si", 0.7212, 0.8487, 0.6669], ["O", 0.7998, 0.5913, 0.6356], ["O", 0.8221, 0.7845, 0.915], ["O", 0.4758, 0.8579, 0.7818], ["O", 0.6321, 0.1575, 0.6928], ["B", 0.5431, 0.7869, 0.7719], ["O", 0.858, 0.9128, 0.8432], ["O", 0.3242, 0.689, 0.6359], ["O", 0.745, 0.5081, 0.9141], ["Si", 0.1675, 0.6676, 0.949], ["Si", 0.8341, 0.7565, 0.8401], ["O", 0.693, 0.8232, 0.9609], ["B", 0.8183, 0.9818, 0.7144], ["O", 0.3323, 0.0059, 0.7731], ["O", 0.5972, 0.4951, 0.6776], ["O", 0.8723, 0.7259, 0.9645], ["O", 0.6801, 0.8451, 0.7777], ["O", 0.1491, 0.3174, 0.6338], ["Si", 0.3189, 0.9884, 0.9518], ["O", 0.8801, 0.9023, 0.7194], ["O", 0.0839, 0.2575, 0.7243], ["Si", 0.9748, 0.2208, 0.7966], ["O", 0.9471, 0.1673, 0.9131], ["Si", 0.4958, 0.5582, 0.667], ["O", 0.5159, 0.0203, 0.6423], ["O", 0.3083, 0.25, 0.9125], ["O", 0.5148, 0.2535, 0.7996], ["O", 0.7564, 0.9762, 0.6887], ["Si", 0.9833, 0.1544, 0.9455], ["B", 0.3789, 0.6178, 0.7355], ["Si", 0.7456, 0.3115, 0.7041], ["O", 0.4195, 0.4086, 0.9625], ["O", 0.9062, 0.5717, 0.7444], ["O", 0.4623, 0.9988, 0.9622], ["O", 0.18, 0.6768, 0.6825], ["B", 0.2195, 0.2183, 0.79], ["O", 0.3092, 0.2409, 0.7671], ["B", 0.4546, 0.2473, 0.6486], ["O", 0.6931, 0.3667, 0.7309], ["Si", 0.8112, 0.1796, 0.9013], ["O", 0.4678, 0.6589, 0.7582], ["O", 0.8833, 0.2402, 0.6381], ["Si", 0.6859, 0.3516, 0.9269], ["Si", 0.2888, 0.7772, 0.7067], ["O", 0.9377, 0.2798, 0.7681], ["O", 0.3563, 0.0919, 0.8693], ["O", 0.2123, 0.8054, 0.8604], ["Si", 0.2013, 0.8472, 0.7756], ["O", 0.3179, 0.6671, 0.9604], ["O", 0.4976, 0.5506, 0.6329], ["Si", 0.8931, 0.3645, 0.8448], ["O", 0.9847, 0.6959, 0.8913], ["O", 0.0904, 0.393, 0.681], ["B", 0.5498, 0.9141, 0.8986], ["O", 0.1394, 0.2743, 0.7937], ["O", 0.4233, 0.161, 0.6704], ["Si", 0.5505, 0.9697, 0.8079], ["O", 0.9727, 0.7414, 0.8366], ["O", 0.19, 0.2199, 0.683], ["O", 0.6634, 0.3555, 0.9607], ["O", 0.1905, 0.8206, 0.9608], ["O", 0.5729, 0.7193, 0.677], ["O", 0.7211, 0.8906, 0.6347], ["O", 0.0315, 0.5409, 0.9619], ["Si", 0.1831, 0.6759, 0.6484], ["O", 0.2388, 0.1329, 0.8097], ["O", 0.8878, 0.0544, 0.7992], ["O", 0.6408, 0.9205, 0.8266]]}, "structure_after_r2scan": {"lattice_angstrom": [[9.567, 5.524, 0.0], [-9.567, 5.524, 0.0], [0.0, 0.0, 46.909]], "sites_fractional": [["Ga", 0.0033, 0.5022, 0.5954], ["Ga", 0.1608, 0.8293, 0.5986], ["Ga", 0.9974, 0.9995, 0.6003], ["Ga", 0.166, 0.3336, 0.5935], ["Ga", 0.3346, 0.6681, 0.5981], ["Ga", 0.33, 0.1706, 0.5939], ["Ga", 0.4976, 0.5046, 0.5967], ["Ga", 0.6735, 0.8349, 0.5992], ["Ga", 0.4988, 0.9972, 0.6031], ["Ga", 0.66, 0.3332, 0.5974], ["Ga", 0.8266, 0.659, 0.6], ["Ga", 0.8368, 0.1734, 0.6002], ["N", 0.1677, 0.6685, 0.5827], ["N", 0.3326, 0.0003, 0.5866], ["N", 0.163, 0.165, 0.5824], ["N", 0.3305, 0.5018, 0.5829], ["N", 0.505, 0.8368, 0.5864], ["N", 0.4989, 0.3372, 0.583], ["N", 0.6681, 0.6674, 0.5839], ["N", 0.837, 0.0083, 0.5852], ["N", 0.6638, 0.1659, 0.5871], ["N", 0.8322, 0.4951, 0.5842], ["N", 0.9931, 0.8301, 0.5862], ["N", 0.9993, 0.3347, 0.5829], ["Ga", 0.1672, 0.667, 0.5422], ["Ga", 0.3337, 0.9986, 0.5436], ["Ga", 0.1651, 0.1655, 0.5417], ["Ga", 0.3334, 0.5012, 0.542], ["Ga", 0.5014, 0.8343, 0.5441], ["Ga", 0.5006, 0.3349, 0.5419], ["Ga", 0.6678, 0.6677, 0.5429], ["Ga", 0.8345, 0.0017, 0.5437], ["Ga", 0.6663, 0.1658, 0.5442], ["Ga", 0.8333, 0.4998, 0.5427], ["Ga", 0.9983, 0.8327, 0.544], ["Ga", 0.9988, 0.333, 0.542], ["N", 0.0, 0.5, 0.5291], ["N", 0.1667, 0.8333, 0.5291], ["N", 0.0, 0.0, 0.5291], ["N", 0.1667, 0.3333, 0.5291], ["N", 0.3333, 0.6667, 0.5291], ["N", 0.3333, 0.1667, 0.5291], ["N", 0.5, 0.5, 0.5291], ["N", 0.6667, 0.8333, 0.5291], ["N", 0.5, 0.0, 0.5291], ["N", 0.6667, 0.3333, 0.5291], ["N", 0.8333, 0.6667, 0.5291], ["N", 0.8333, 0.1667, 0.5291], ["Ga", 0.0, 0.5, 0.4874], ["Ga", 0.1667, 0.8333, 0.4874], ["Ga", 0.0, 0.0, 0.4874], ["Ga", 0.1667, 0.3333, 0.4874], ["Ga", 0.3333, 0.6667, 0.4874], ["Ga", 0.3333, 0.1667, 0.4874], ["Ga", 0.5, 0.5, 0.4874], ["Ga", 0.6667, 0.8333, 0.4874], ["Ga", 0.5, 0.0, 0.4874], ["Ga", 0.6667, 0.3333, 0.4874], ["Ga", 0.8333, 0.6667, 0.4874], ["Ga", 0.8333, 0.1667, 0.4874], ["N", 0.1667, 0.6667, 0.4738], ["N", 0.3333, 1.0, 0.4738], ["N", 0.1667, 0.1667, 0.4738], ["N", 0.3333, 0.5, 0.4738], ["N", 0.5, 0.8333, 0.4738], ["N", 0.5, 0.3333, 0.4738], ["N", 0.6667, 0.6667, 0.4738], ["N", 0.8333, 1.0, 0.4738], ["N", 0.6667, 0.1667, 0.4738], ["N", 0.8333, 0.5, 0.4738], ["N", 0.0, 0.8333, 0.4738], ["N", 1.0, 0.3333, 0.4738], ["Ga", 0.1667, 0.6667, 0.432], ["Ga", 0.3333, 1.0, 0.432], ["Ga", 0.1667, 0.1667, 0.432], ["Ga", 0.3333, 0.5, 0.432], ["Ga", 0.5, 0.8333, 0.432], ["Ga", 0.5, 0.3333, 0.432], ["Ga", 0.6667, 0.6667, 0.432], ["Ga", 0.8333, 1.0, 0.432], ["Ga", 0.6667, 0.1667, 0.432], ["Ga", 0.8333, 0.5, 0.432], ["Ga", 0.0, 0.8333, 0.432], ["Ga", 1.0, 0.3333, 0.432], ["N", 0.0, 0.5, 0.4184], ["N", 0.1667, 0.8333, 0.4184], ["N", 0.0, 0.0, 0.4184], ["N", 0.1667, 0.3333, 0.4184], ["N", 0.3333, 0.6667, 0.4184], ["N", 0.3333, 0.1667, 0.4184], ["N", 0.5, 0.5, 0.4184], ["N", 0.6667, 0.8333, 0.4184], ["N", 0.5, 0.0, 0.4184], ["N", 0.6667, 0.3333, 0.4184], ["N", 0.8333, 0.6667, 0.4184], ["N", 0.8333, 0.1667, 0.4184], ["Ga", 0.0, 0.5, 0.3767], ["Ga", 0.1667, 0.8333, 0.3767], ["Ga", 0.0, 0.0, 0.3767], ["Ga", 0.1667, 0.3333, 0.3767], ["Ga", 0.3333, 0.6667, 0.3767], ["Ga", 0.3333, 0.1667, 0.3767], ["Ga", 0.5, 0.5, 0.3767], ["Ga", 0.6667, 0.8333, 0.3767], ["Ga", 0.5, 0.0, 0.3767], ["Ga", 0.6667, 0.3333, 0.3767], ["Ga", 0.8333, 0.6667, 0.3767], ["Ga", 0.8333, 0.1667, 0.3767], ["N", 0.1667, 0.6667, 0.363], ["N", 0.3333, 1.0, 0.363], ["N", 0.1667, 0.1667, 0.363], ["N", 0.3333, 0.5, 0.363], ["N", 0.5, 0.8333, 0.363], ["N", 0.5, 0.3333, 0.363], ["N", 0.6667, 0.6667, 0.363], ["N", 0.8333, 1.0, 0.363], ["N", 0.6667, 0.1667, 0.363], ["N", 0.8333, 0.5, 0.363], ["N", 0.0, 0.8333, 0.363], ["N", 1.0, 0.3333, 0.363], ["H", 0.3333, 1.0, 0.3413], ["H", 0.1667, 0.1667, 0.3413], ["H", 0.3333, 0.5, 0.3413], ["H", 0.5, 0.8333, 0.3413], ["H", 0.6667, 0.6667, 0.3413], ["H", 0.6667, 0.1667, 0.3413], ["H", 0.8333, 0.5, 0.3413], ["H", 0.0, 0.8333, 0.3413], ["H", 1.0, 0.3333, 0.3413], ["Ga", 0.0019, 0.5024, 0.0002], ["Ga", 0.1685, 0.8342, 0.0035], ["Ga", 0.0013, 0.9988, 0.9993], ["Ga", 0.1658, 0.331, 0.9995], ["Ga", 0.3382, 0.6684, 0.0012], ["Ga", 0.332, 0.1626, 0.0025], ["Ga", 0.4937, 0.4871, 0.9979], ["Ga", 0.6708, 0.8297, 0.9985], ["Ga", 0.5008, 0.0014, 0.9998], ["Ga", 0.6693, 0.3351, 0.9974], ["Ga", 0.8347, 0.667, 1.0], ["Ga", 0.8362, 0.1656, 0.0018], ["N", 0.1712, 0.6679, 0.0145], ["N", 0.3355, 0.9967, 0.0162], ["N", 0.1634, 0.1669, 0.0137], ["N", 0.332, 0.4981, 0.0126], ["N", 0.5061, 0.8349, 0.0124], ["N", 0.501, 0.3285, 0.0137], ["N", 0.6604, 0.6568, 0.0125], ["N", 0.8349, 0.9959, 0.014], ["N", 0.6691, 0.1683, 0.0126], ["N", 0.8356, 0.5013, 0.0132], ["N", 0.0039, 0.837, 0.0145], ["N", 0.0046, 0.3378, 0.0137], ["Ga", 0.1671, 0.6665, 0.0559], ["Ga", 0.334, 0.9996, 0.0566], ["Ga", 0.1653, 0.1664, 0.0555], ["Ga", 0.3333, 0.4993, 0.055], ["Ga", 0.5016, 0.8344, 0.0548], ["Ga", 0.5011, 0.3334, 0.055], ["Ga", 0.6652, 0.6649, 0.0544], ["Ga", 0.8335, 0.9988, 0.0553], ["Ga", 0.6665, 0.1675, 0.0547], ["Ga", 0.8332, 0.5, 0.0548], ["Ga", 0.0003, 0.8344, 0.0558], ["Ga", 0.0014, 0.3346, 0.0554], ["N", 0.0, 0.5, 0.069], ["N", 0.1667, 0.8333, 0.069], ["N", 0.0, 0.0, 0.069], ["N", 0.1667, 0.3333, 0.069], ["N", 0.3333, 0.6667, 0.069], ["N", 0.3333, 0.1667, 0.069], ["N", 0.5, 0.5, 0.069], ["N", 0.6667, 0.8333, 0.069], ["N", 0.5, 0.0, 0.069], ["N", 0.6667, 0.3333, 0.069], ["N", 0.8333, 0.6667, 0.069], ["N", 0.8333, 0.1667, 0.069], ["Ga", 0.0, 0.5, 0.1107], ["Ga", 0.1667, 0.8333, 0.1107], ["Ga", 0.0, 0.0, 0.1107], ["Ga", 0.1667, 0.3333, 0.1107], ["Ga", 0.3333, 0.6667, 0.1107], ["Ga", 0.3333, 0.1667, 0.1107], ["Ga", 0.5, 0.5, 0.1107], ["Ga", 0.6667, 0.8333, 0.1107], ["Ga", 0.5, 0.0, 0.1107], ["Ga", 0.6667, 0.3333, 0.1107], ["Ga", 0.8333, 0.6667, 0.1107], ["Ga", 0.8333, 0.1667, 0.1107], ["N", 0.1667, 0.6667, 0.1244], ["N", 0.3333, 1.0, 0.1244], ["N", 0.1667, 0.1667, 0.1244], ["N", 0.3333, 0.5, 0.1244], ["N", 0.5, 0.8333, 0.1244], ["N", 0.5, 0.3333, 0.1244], ["N", 0.6667, 0.6667, 0.1244], ["N", 0.8333, 1.0, 0.1244], ["N", 0.6667, 0.1667, 0.1244], ["N", 0.8333, 0.5, 0.1244], ["N", 0.0, 0.8333, 0.1244], ["N", 1.0, 0.3333, 0.1244], ["Ga", 0.1667, 0.6667, 0.1661], ["Ga", 0.3333, 1.0, 0.1661], ["Ga", 0.1667, 0.1667, 0.1661], ["Ga", 0.3333, 0.5, 0.1661], ["Ga", 0.5, 0.8333, 0.1661], ["Ga", 0.5, 0.3333, 0.1661], ["Ga", 0.6667, 0.6667, 0.1661], ["Ga", 0.8333, 1.0, 0.1661], ["Ga", 0.6667, 0.1667, 0.1661], ["Ga", 0.8333, 0.5, 0.1661], ["Ga", 0.0, 0.8333, 0.1661], ["Ga", 1.0, 0.3333, 0.1661], ["N", 0.0, 0.5, 0.1797], ["N", 0.1667, 0.8333, 0.1797], ["N", 0.0, 0.0, 0.1797], ["N", 0.1667, 0.3333, 0.1797], ["N", 0.3333, 0.6667, 0.1797], ["N", 0.3333, 0.1667, 0.1797], ["N", 0.5, 0.5, 0.1797], ["N", 0.6667, 0.8333, 0.1797], ["N", 0.5, 0.0, 0.1797], ["N", 0.6667, 0.3333, 0.1797], ["N", 0.8333, 0.6667, 0.1797], ["N", 0.8333, 0.1667, 0.1797], ["Ga", 0.0, 0.5, 0.2215], ["Ga", 0.1667, 0.8333, 0.2215], ["Ga", 0.0, 0.0, 0.2215], ["Ga", 0.1667, 0.3333, 0.2215], ["Ga", 0.3333, 0.6667, 0.2215], ["Ga", 0.3333, 0.1667, 0.2215], ["Ga", 0.5, 0.5, 0.2215], ["Ga", 0.6667, 0.8333, 0.2215], ["Ga", 0.5, 0.0, 0.2215], ["Ga", 0.6667, 0.3333, 0.2215], ["Ga", 0.8333, 0.6667, 0.2215], ["Ga", 0.8333, 0.1667, 0.2215], ["N", 0.1667, 0.6667, 0.2351], ["N", 0.3333, 1.0, 0.2351], ["N", 0.1667, 0.1667, 0.2351], ["N", 0.3333, 0.5, 0.2351], ["N", 0.5, 0.8333, 0.2351], ["N", 0.5, 0.3333, 0.2351], ["N", 0.6667, 0.6667, 0.2351], ["N", 0.8333, 1.0, 0.2351], ["N", 0.6667, 0.1667, 0.2351], ["N", 0.8333, 0.5, 0.2351], ["N", 0.0, 0.8333, 0.2351], ["N", 1.0, 0.3333, 0.2351], ["H", 0.3333, 1.0, 0.2569], ["H", 0.1667, 0.1667, 0.2569], ["H", 0.3333, 0.5, 0.2569], ["H", 0.5, 0.8333, 0.2569], ["H", 0.6667, 0.6667, 0.2569], ["H", 0.6667, 0.1667, 0.2569], ["H", 0.8333, 0.5, 0.2569], ["H", 0.0, 0.8333, 0.2569], ["H", 1.0, 0.3333, 0.2569], ["O", 0.0663, 0.041, 0.637], ["O", 0.3406, 0.4661, 0.6821], ["O", 0.426, 0.973, 0.8322], ["O", 0.9675, 0.003, 0.955], ["O", 0.8124, 0.047, 0.7339], ["Si", 0.7529, 0.9046, 0.8101], ["O", 0.7137, 0.3253, 0.8351], ["Si", 0.3632, 0.9557, 0.8634], ["O", 0.2715, 0.4701, 0.7303], ["O", 0.7743, 0.4057, 0.6779], ["O", 0.0184, 0.7598, 0.7739], ["O", 0.5024, 0.7889, 0.9131], ["Si", 0.3776, 0.1644, 0.902], ["Si", 0.3598, 0.6624, 0.9242], ["O", 0.537, 0.2594, 0.912], ["O", 0.3348, 0.507, 0.9208], ["O", 0.9334, 0.7088, 0.717], ["Si", 0.4745, 0.0396, 0.6741], ["O", 0.7828, 0.2879, 0.9205], ["O", 0.8678, 0.2816, 0.7096], ["O", 0.8317, 0.7592, 0.6784], ["O", 0.7614, 0.7538, 0.8088], ["Si", 0.6938, 0.4619, 0.6587], ["O", 0.3026, 0.0142, 0.919], ["O", 0.361, 0.9118, 0.6929], ["O", 0.7211, 0.3834, 0.7816], ["O", 0.2177, 0.6695, 0.9164], ["O", 0.2675, 0.0887, 0.9677], ["O", 0.5809, 0.3143, 0.6378], ["O", 0.762, 0.6667, 0.8638], ["Si", 0.0067, 0.68, 0.7438], ["Si", 0.0257, 0.3492, 0.65], ["Si", 0.6342, 0.2623, 0.8048], ["O", 0.3761, 0.7111, 0.7173], ["B", 0.7737, 0.4114, 0.7548], ["O", 0.1408, 0.7048, 0.8197], ["O", 0.1682, 0.7409, 0.7341], ["B", 0.8682, 0.7751, 0.7068], ["O", 0.6949, 0.0214, 0.9056], ["O", 0.6236, 0.1153, 0.796], ["Si", 0.8329, 0.6632, 0.8937], ["O", 0.9721, 0.522, 0.8531], ["Si", 0.064, 0.6974, 0.8531], ["O", 0.1507, 0.2852, 0.9551], ["Si", 0.3107, 0.3646, 0.9367], ["O", 0.9328, 0.3168, 0.8182], ["Si", 0.1746, 0.1884, 0.6504], ["O", 0.4744, 0.9549, 0.886], ["O", 0.8497, 0.2516, 0.87], ["Si", 0.9213, 0.2128, 0.7332], ["Si", 0.1969, 0.3604, 0.7024], ["O", 0.3329, 0.2329, 0.6338], ["Si", 0.8331, 0.8275, 0.9463], ["O", 0.0481, 0.5004, 0.6359], ["Si", 0.3113, 0.1421, 0.8006], ["O", 0.879, 0.1804, 0.9648], ["O", 0.1306, 0.7734, 0.6355], ["Si", 0.7353, 0.8245, 0.6675], ["O", 0.7826, 0.5707, 0.6347], ["O", 0.8299, 0.788, 0.9138], ["O", 0.4388, 0.8381, 0.7862], ["O", 0.6129, 0.1367, 0.6922], ["B", 0.5157, 0.7796, 0.7742], ["O", 0.8511, 0.9306, 0.8436], ["O", 0.3145, 0.68, 0.6362], ["O", 0.7498, 0.5149, 0.9112], ["Si", 0.1684, 0.6715, 0.9486], ["Si", 0.8427, 0.7841, 0.8387], ["O", 0.6968, 0.8239, 0.9601], ["B", 0.8086, 0.9541, 0.7153], ["O", 0.2315, 0.9721, 0.7977], ["O", 0.5815, 0.4784, 0.6772], ["O", 0.879, 0.7326, 0.9641], ["O", 0.6539, 0.8482, 0.7788], ["O", 0.1423, 0.3088, 0.6339], ["Si", 0.3168, 0.9925, 0.9517], ["O", 0.8419, 0.8564, 0.7246], ["O", 0.072, 0.242, 0.7237], ["Si", 0.9506, 0.2256, 0.7938], ["O", 0.956, 0.1826, 0.9131], ["Si", 0.486, 0.5487, 0.6672], ["O", 0.5014, 0.0023, 0.6421], ["O", 0.303, 0.255, 0.9131], ["O", 0.4738, 0.2265, 0.8075], ["O", 0.7796, 0.9619, 0.6868], ["Si", 0.9841, 0.1599, 0.9453], ["B", 0.3618, 0.6067, 0.7363], ["Si", 0.7313, 0.2889, 0.7034], ["O", 0.4196, 0.4131, 0.9626], ["O", 0.909, 0.5156, 0.7498], ["O", 0.4613, 0.005, 0.962], ["O", 0.1615, 0.6604, 0.6824], ["B", 0.1978, 0.2384, 0.794], ["O", 0.2721, 0.2105, 0.7733], ["B", 0.4439, 0.2327, 0.6486], ["O", 0.6874, 0.3372, 0.7323], ["Si", 0.815, 0.1854, 0.901], ["O", 0.4446, 0.6532, 0.7598], ["O", 0.8771, 0.2309, 0.638], ["Si", 0.6901, 0.3624, 0.9259], ["Si", 0.2688, 0.7579, 0.7072], ["O", 0.9053, 0.2671, 0.764], ["O", 0.3581, 0.1017, 0.8702], ["O", 0.2191, 0.8132, 0.8666], ["Si", 0.1113, 0.8114, 0.8022], ["O", 0.3203, 0.6745, 0.9604], ["O", 0.4783, 0.5338, 0.6331], ["Si", 0.8709, 0.3608, 0.8444], ["O", 0.9885, 0.7029, 0.8857], ["O", 0.0871, 0.3866, 0.6808], ["B", 0.559, 0.9244, 0.9005], ["O", 0.1179, 0.2943, 0.7898], ["O", 0.4068, 0.143, 0.6698], ["Si", 0.5301, 0.9588, 0.8099], ["O", 0.9978, 0.7907, 0.8336], ["O", 0.19, 0.2162, 0.6832], ["O", 0.6768, 0.3748, 0.9601], ["O", 0.1905, 0.8238, 0.9607], ["O", 0.5741, 0.7129, 0.675], ["O", 0.7548, 0.8555, 0.6339], ["O", 0.0346, 0.5435, 0.9618], ["Si", 0.1729, 0.6656, 0.6486], ["O", 0.2197, 0.1904, 0.8204], ["O", 0.8746, 0.0603, 0.7979], ["O", 0.6295, 0.9199, 0.828]]}, "definitions": "The barrier for holes is the channel's valence edge less the insulator's, and that for electrons is the insulator's conduction edge less the channel's. By our own rule, the glass's valence edge passes over one filled level for every 20 anions, which in oxides usually puts it 0.2 to 0.7 eV under the highest, and with nitrogen can put it further. Its conduction edge passes over up to as many empty levels that are spread over fewer than ten atoms.", "run_times": ["r²SCAN and HSE06 on the channel's crystal (4 atoms): 11 s on 16 vCPUs (Intel Xeon).", "melt, quench and vibrations of the glass with PET-MAD, 6 runs (116 atoms): 1,017 to 2,958 s each on 4 vCPUs (AMD EPYC, Intel Xeon).", "r²SCAN relaxation of the glass in the DFT code, 6 runs (116 atoms): 87 to 425 s each on 16 vCPUs (AMD EPYC, Intel Xeon).", "levels of the glass in the DFT code, once with HSE06 and twice with dielectric-dependent PBE0, 6 runs (116 atoms): 215 to 599 s each on 16 vCPUs (AMD EPYC, Intel Xeon).", "melt and quench of the insulator on the channel with PET-MAD, 10 runs (293 atoms): 1,166 to 1,856 s each on 16 vCPUs (AMD EPYC).", "r²SCAN relaxation of the stack in the DFT code, 10 runs (383 atoms): 202 to 1,067 s each on 16 vCPUs (AMD EPYC, Intel Xeon)."]}